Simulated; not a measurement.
{"formula": "K2AlF5·H2O", "space_group": "Cmcm", "property": "point defect", "of": {"defect": "O vacancy"}, "method": {"name": "r²SCAN supercell at one k-point, searched from several starting structures in PBEsol, corrected for its size, and set against HSE06's band edges", "program": "VASP 6.6.1, with our DFT code for the band edges and the permittivity, and pydefect 0.10.1 for the correction", "known_error": "Seven anion vacancies' levels were 0.6 eV from measured ones on average; formation energies were 0.5 eV off for Schottky and Frenkel pairs, nearly all in halides, and a like calculation of neutral oxygen vacancies was 0.8 eV off."}, "notes": ["Charges from +2 to 0 were calculated, in a supercell of 88 atoms whose images lie 11.0 Å apart. There, at one mean-value k-point, away from Γ, VASP relaxed six defect structures with PBEsol, and then, with r²SCAN, the best at each charge that the defect held. A relaxation stops, often at its first step in the second functional, once it is predicted to gain under 4 meV more in the first or 8 meV in the second, and that gain is counted. One that runs out of steps may have up to 50 meV left. The size correction (after Kumagai and Oba) uses a static permittivity of 5.5 to 6.1 by axis.", "The remaining notes are on the crystal's structure and ground state.", "The gap in r²SCAN is typically 20 to 30% too narrow, by our tests."], "caution": "Some of these results are doubtful; see the notes after them.", "structure": {"cell": {"a": 9.045, "b": 7.992, "c": 7.489}, "sites": [["K", "8g", 0.2161, 0.2809, 0.25], ["Al", "4a", 0, 0, 0], ["O", "4c", 0, 0.5315, 0.25], ["H", "8f", 0, 0.3938, 0.6474], ["F", "4c", 0, 0.0016, 0.25], ["F", "8e", 0.1967, 0, 0], ["F", "8f", 0, 0.2238, 0.5]], "relaxed_in": "r²SCAN", "starting_structure": "a measured one from the Crystallography Open Database"}, "values": {"stable_charges": null, "transition_levels": null, "formation_energy_with_fermi_level_at_valence_band_top_eV": null, "formation_energy_with_fermi_level_in_mid_gap_eV": null}, "ground_state": {"method": "r²SCAN", "program": "our DFT code", "energy_above_hull_meV_per_atom": 0, "magnetic_order": "none"}, "notes_on_the_results": {"notes": ["The band edges are HSE06's, by our DFT code, 8.4 eV apart. Aligned by the mean electrostatic potential, HSE06's valence-band top lies 0.98 eV below r²SCAN's, and its conduction-band bottom 0.27 eV above r²SCAN's, whose gap is 7.11 eV with the supercell's settings. Unless it is said below, a deep level stays put while those edges move, so its depth changes by that edge's shift.", "The defect's levels aren't settled, since at a charge of +2 a run didn't finish or didn't settle.", "The study goes on without counting those runs of the defect, so none of the numbers below is settled. That leaves no calculated state at a charge of +2, though one there may be stable. It may lie far lower, so any formation energy below may be far too high, and any charge beyond those that were calculated is a guess. The states that are counted give no level in the gap.", "At a charge of 0, its 2 nearest H (at first 0.97 Å away) move about 0.6 Å inwards.", "Formation energy, not settled: 1.56 eV with the Fermi level in mid-gap (1.56 eV at the valence-band top and 1.56 eV at the conduction-band bottom), under the conditions of growth that favour the defect most, with a chemical potential, counted from the element at 0 K, of −1.72 eV for O, in equilibrium with H₂ gas at 1000 K and 1 bar and solid K₂AlF₅ (structure by analogy). Under the conditions that favour it least, it costs 0.62 eV more.", "At a charge of +2 at least one starting structure didn't settle, or rearranged the whole cell, and is left out. No run was made at a negative charge, since the search stops where PBEsol shows no level of the defect's own for more electrons, so such a state isn't ruled out."]}, "run_times": {"this_property": ["Our DFT code, r²SCAN single point (22 atoms, 36 k-points): 26 s on 4 vCPUs (Intel Xeon).", "Our DFT code, HSE06 single point (22 atoms, 3×3×3 k-mesh): 17 s on 16 vCPUs (AMD EPYC).", "Our DFT code, r²SCAN single point with band energies (22 atoms, 64 k-points, bands at 4 k-points): 22 s on 4 vCPUs (Intel Xeon).", "Our DFT code, r²SCAN DFPT Γ-point phonons, permittivity and Born charges with their ground state (22 atoms, 36 k-points, further k-points of its own for the field's response): 30 s on 16 vCPUs (AMD EPYC).", "pydefect, finite-size charge corrections, 2 runs: 2 s each on 4 vCPUs.", "Its runs, timed or not, include those on the perfect crystal, and any on an element, but not those behind its hull of competing phases."]}}